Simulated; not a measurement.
{"formula": "NaAc5S8", "space_group": "I-4", "property": "Bader charges", "method": {"name": "r²SCAN+rVV10, with Bader's analysis of the density", "program": "our DFT code", "known_error": "In our tests on over 100 crystals, our DFT code's and VASP's mean charges of an element differed by 0.01 e in the median, and by about 0.3 e at most, in perchlorates, where our DFT code's match a calculation with all the electrons."}, "notes": ["A Bader charge is not an oxidation state: in a salt it's usually smaller, and in an alloy it also counts how the atoms share the space.", "Our own script averages the atoms' charges, and gives any maximum of the density on a bond between two like atoms of a non-metal or metalloid to those atoms.", "The values leave out spin–orbit coupling.", "The remaining notes are on the crystal's structure and ground state.", "The gap in r²SCAN+rVV10 is typically 20 to 30% too narrow, by our tests."], "values": {"mean_charges_e": {"Na": 0.88, "Ac": 2.05, "S": -1.39}, "mean_basin_volumes_Å3": {"Na": 10.0, "Ac": 23.6, "S": 29.4}}, "structure": {"cell": {"a": 8.986, "c": 9.005}, "sites": [["Na", "2a", 0, 0, 0], ["Ac", "2c", 0, 0.5, 0.25], ["Ac", "8g", 0.1313, 0.2514, 0.6299], ["S", "8g", 0.0734, 0.3251, 0.9532], ["S", "8g", 0.0766, 0.1787, 0.3099]], "relaxed_in": "r²SCAN+rVV10", "starting_structure": "a calculated one from the Alexandria database"}, "ground_state": {"method": "r²SCAN+rVV10", "program": "our DFT code", "energy_above_hull_meV_per_atom": 0, "magnetic_order": "none"}, "run_times": {"this_property": ["Our DFT code, r²SCAN+rVV10 single point with Bader charges (14 atoms, 108 k-points): 50 s on 4 vCPUs (Intel Xeon)."]}}